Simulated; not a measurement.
{"formula": "Ti2TaMn3", "space_group": "P4/mmm", "property": "magnetic moments under pressure", "method": {"name": "r²SCAN, from cells of slightly less and more volume with the shape and atoms relaxed, at 0 K", "program": "dft", "known_error": "In our tests of r²SCAN on three strongly magnetic metals, the net moment's fall with pressure was within 12% of the measured one in two of them, but three times too small in YFe₂, and in 29 crystals whose d ln m/d ln V was 1 or more, another meta-GGA found no magnetic order in half, and typically differed by a factor of two in the rest."}, "notes": ["The values leave out spin–orbit coupling.", "The remaining notes are on the crystal's structure and ground state.", "r²SCAN can give a metal moments that are too large, or that the real one lacks, and can choose the wrong order."], "caution": "Some of these results are doubtful; see the notes after them.", "values": {"log_moment_slope_with_log_volume": 2.33, "hydrostatic_bulk_modulus_GPa": 145}, "structure": {"cell": {"a": 3.029, "c": 9.105}, "sites": [["Ti", "2g", 0, 0, 0.3242], ["Ta", "1a", 0, 0, 0], ["Mn", "1d", 0.5, 0.5, 0.5], ["Mn", "2h", 0.5, 0.5, 0.1674]], "relaxed_in": "r²SCAN", "starting_structure": "a calculated one from the Alexandria database"}, "ground_state": {"method": "r²SCAN", "program": "dft", "energy_above_hull_meV_per_atom": 5, "magnetic_order": "ferrimagnetic"}, "notes_on_the_results": {"notes": ["With 0.5% less and more volume (steps of 0.005 in ln V), and the shape and atoms relaxed, in the same magnetic order, the pressure changes by +0.724 and −0.729 GPa, which is a bulk modulus of 145 GPa. Each 1% of volume changes a by 0.30% and c by 0.39%.", "The integral of the spin density's size, which is 0.94 μB per atom, changes by −1.18% when squeezed and by +1.15% when stretched, so d ln m/d ln V is 2.33. The net moment changes by −0.0216 and +0.0176 μB per formula unit.", "The usual steps of 2%, with a looser tolerance on the forces, were set aside, since their pressures changed unevenly. That may be the crystal's own response, in which case these results hold only for small changes of volume, or it may be numerical, as where a run ends in a higher electronic state.", "Its elastic constants give a hydrostatic bulk modulus of 138 GPa instead, so the modulus and any slopes are rough.", "The three cells that give the values were all relaxed in the DFT code. The run times, inputs and messages also cover those of the larger steps."]}, "run_times": {"this_property": ["r²SCAN relaxation in a fixed cell, 7 runs (6 atoms, 1,024 k-points, spin-polarised): from 13 s (2 steps) to 18 s (4 steps) on 16 vCPUs (AMD EPYC), summing to 1.9 min.", "r²SCAN relaxation in a fixed cell, 3 runs (6 atoms, 1,024 k-points, spin-polarised, 3 steps): 62 to 72 s each on 4 vCPUs (Intel Xeon), summing to 3.3 min.", "Together these used 43 vCPU-minutes."]}}